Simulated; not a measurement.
{"formula": "WRu5", "space_group": "Amm2", "property": "plasma frequency and Fermi velocity", "method": {"name": "r²SCAN", "program": "The DFT code and BoltzTraP2 26.3.1", "known_error": "In our tests on 28 metals, its plasma frequencies missed the measured ones by 13% in the median and were mostly too high, most of all in the magnets Fe and FeSn, at 1.7 and 2.6 times the measured."}, "notes": ["BoltzTraP2 interpolated the bands from 1065 irreducible k-points. The sums over the Fermi surface are at 300 K, without spin–orbit coupling. The plasma frequency is Drude's, unscreened. All electrons are taken to have one mean free path λ, which isn't calculated. Correlations that make electrons heavier are left out."], "caution": "The crystal's structure or ground state is in some doubt; see the notes after the results.", "structure": {"cell": {"a": 4.309, "b": 2.732, "c": 14.162}, "sites": [["W", "2a", 0, 0, 0], ["Ru", "2a", 0, 0, 0.3292], ["Ru", "2a", 0, 0, 0.6663], ["Ru", "2b", 0.5, 0, 0.1109], ["Ru", "2b", 0.5, 0, 0.4428], ["Ru", "2b", 0.5, 0, 0.7775]], "relaxed_in": "r²SCAN", "starting_structure": "a calculated one from the Alexandria database"}, "values": {"plasma_frequency_eV": 6.2, "rms_fermi_velocity_1e5_m_per_s": 4.87, "resistivity_times_mean_free_path_1e-16_ohm_m2": 6.79, "lowest_plasma_frequency_eV": 4.98, "highest_plasma_frequency_eV": 7.14, "resistivity_times_mean_free_path_along_best_axis_1e-16_ohm_m2": 5.11, "resistivity_times_mean_free_path_along_worst_axis_1e-16_ohm_m2": 10.7}, "ground_state": {"method": "r²SCAN", "program": "dft", "energy_above_hull_meV_per_atom": 48, "magnetic_order": "none"}, "notes_on_the_results": {"notes": ["The plasma frequency is 7.14 eV along b, 6.27 along a and 4.98 along c, with a root mean square of 6.20. On their own k-mesh, these sums have 0.86 states per eV and atom at the Fermi level.", "The resistivity times λ is 5.11 × 10⁻¹⁶ Ω m² along b, 6.57 along a and 10.7 along c, with a harmonic mean of 6.79.", "The remaining notes are on the crystal's structure and ground state.", "Another structure of this formula, one from Alexandria in space group P-62m, lies 29 meV per atom below the crystal."]}, "run_times": {"this_property": ["r²SCAN single point with band energies, 3 runs (6 atoms, 560 k-points): from 21 s (bands at 170 k-points) to 35 s (bands at 320 k-points) on 4 vCPUs (Intel Xeon), summing to 91 s.", "r²SCAN single point with band energies, 2 runs (6 atoms, 560 k-points): 17 s (bands at 399 k-points) and 38 s (bands at 1,065 k-points) on 16 vCPUs (Intel Xeon).", "BoltzTraP2, band interpolation and Boltzmann transport, 3 runs (6 atoms, 9 bands): from 10 s (170 irreducible k-points) to 16 s (1,065 irreducible k-points) on 4 vCPUs (Intel Xeon), summing to 37 s.", "Together these used 23 vCPU-minutes."]}}